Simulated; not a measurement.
{"formula": "K2ReCl6", "space_group": "Fm-3m", "property": "band gap", "method": {"name": "HSE06, without phonons or spin–orbit coupling", "program": "dft", "known_error": "In our one test on a magnet of a 4d or 5d metal HSE06's gap was about 2 eV wider than the measured one, and in 44 magnetic insulators of 3d metals it missed by 0.7 eV on average."}, "notes": ["Whether the gap is direct is judged in the zone of the magnetic cell, which is twice as large as the crystal's primitive cell and folds its bands.", "Excitations within a partly filled d shell can absorb light far below this gap.", "Spin–orbit coupling, which is left out, may change this gap.", "The remaining notes are on the crystal's structure and ground state.", "The magnetic orders were compared without spin–orbit coupling, which is strong on Re, and can change which is lowest.", "r²SCAN+rVV10 can choose the wrong magnetic order, or give one to a crystal that really has none."], "values": {"band_gap_eV": 2.72, "gap_type": "indirect", "least_direct_gap_eV": 3.01, "band_gap_with_spin_orbit_eV": null}, "structure": {"cell": {"a": 9.73}, "sites": [["K", "8c", 0.25, 0.25, 0.25], ["Re", "4a", 0, 0, 0], ["Cl", "24e", 0.2424, 0, 0]], "relaxed_in": "r²SCAN+rVV10", "starting_structure": "a measured one from the Crystallography Open Database"}, "ground_state": {"method": "r²SCAN+rVV10", "program": "dft", "energy_above_hull_meV_per_atom": 0, "band_gap_eV": 1.64, "band_gap_with_spin_orbit_eV": 1.64, "magnetic_order": "antiferromagnetic"}, "notes_on_the_results": {"notes": ["HSE06 with spin–orbit coupling isn't set up here for magnets. The change that the coupling makes in r²SCAN+rVV10 would leave a gap of 2.71 eV, but what it does to this partly filled shell there needn't hold in HSE06."]}, "run_times": {"this_property": ["HSE06 single point with band energies (18 atoms, 3×3×3 k-mesh, bands at 7 k-points, spin-polarised): 47 s on 16 vCPUs (AMD EPYC)."]}}